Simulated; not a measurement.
{"material": "amorphous SiO₂/largely crystalline HfO₂ with an oxide layer of 50% Tb and 50% Zr", "family": "dipole layers between amorphous silica and largely crystalline hafnia", "design": {"dopant": "Zr", "codopant": "Tb", "share": 50}, "added_cations_1e14_per_cm2": {"Tb": 3.63, "Zr": 3.63}, "method": "Learned potentials made this structure. NEP89 quenched the two films, and PET-MAD relaxed them, and then, with every mass set to 25 u, melted the middle of the stack at 5000 K, held it at 3200 K for 4.5 ps, cooled it to 1400 K in 9 ps and then to 100 K, and relaxed it. r²SCAN in our DFT code at 500 eV (PAW, Γ point, dipole correction) then relaxed it for up to 12 steps, towards 0.12 eV/Å. Atoms tagged 0 stayed where the potentials put them, and those tagged 2 moved as one body. The undoped stacks' and crystalline oxides' values were calculated beforehand in our DFT code, with the same PAW files. A threshold shift is the vacuum step of a blank, which is the same stack with a layer of HfO₂, less this stack's. The learned potential is poor for open 4f shells, so it melted Y in place of Tb, and only the DFT relaxation tells the two apart. There Tb is trivalent, with its 4f electrons held in the core, so their levels are left out of the gap.", "check_against_measurements": "This method missed its check: for six elements, differences between mean shifts were 0.32 V off, where 0.25 was allowed and predicting no change gives 0.44. That supports a large change's direction, and not its size. The other quantities are unchecked. No measured shift was compared for Tb. No measured shift was compared for Zr.", "limits": "There is no silicon channel, gate metal or fixed charge, and the layer was put at the interface by hand. The potentials have no explicit long-range electrostatics. PET-MAD's energies favour large dipoles more than r²SCAN's do, so it probably exaggerates differences between layers. The slab's free faces can set its gap. The melt's height is fixed by an assumed volume for each oxide, which the added thickness mostly repeats.", "note": "This is one small glass. Its step scatters from glass to glass by 0.6 to 1.2 V, depending on the layer, so only the mean of many is a prediction. A state's shares are as our DFT code divides it among the atoms, and another division would give other shares.", "caution": "Some of these results are doubtful; see the notes after them.", "zero_of_the_shifts": "The blank only adds HfO₂ to HfO₂, which should shift nothing, yet its vacuum step lies 0.26 ± 0.05 V from that of the stack with no layer, for an unknown cause. So the zero of these shifts is unsure by about that much, and those from the blank were mostly more negative than the measured ones.", "threshold_shift_of_all_cells_V": {"mean": -0.348, "standard_error": 0.06, "cells": 125, "mean_from_the_stack_with_no_layer": -0.085}, "r2SCAN": {"vacuum_step_hafnia_less_silica_eV": -3.435, "slab_gap_eV": 2.761, "highest_filled_state_shares": {"Si": 0.04, "O": 0.95, "Hf": 0.0, "Zr": 0.0, "Tb": 0.01}, "lowest_empty_state_shares": {"Si": 0.0, "O": 0.46, "Hf": 0.53, "Zr": 0.0, "Tb": 0.0}, "threshold_shift_V": 1.895, "largest_force_left_eV_per_angstrom": 0.094, "dopants": {"Tb": {"effective_coordination_number": 4.95, "oxygen_bond_angstrom": 2.277, "share_of_its_oxygens_on_Si": 0.36, "share_of_its_oxygens_on_Hf": 0.77}, "Zr": {"effective_coordination_number": 4.5, "oxygen_bond_angstrom": 2.043, "share_of_its_oxygens_on_Si": 0.33, "share_of_its_oxygens_on_Hf": 0.72}}, "Si_O_Si_bridges": 40, "oxygens_on_one_Si": 16, "O_O_bonds": 0}, "structure_from_the_learned_potentials": {"cell_angstrom": [10.5, 10.5, 30.0], "elements": "Si O Si O O O O Si Si Si O Si Si O O O O O Si O O O Si Si O O Si O O Si Si O Si O O O O O Si O O Si O O O O O Si Si O O O O Si Si O O O O O O Si Si O O O O Si O Si O O O Hf Hf O Hf Hf O Hf Hf O O O O O O O O O Hf Hf Hf O O O O O O O Hf Hf Hf Hf O O O O Hf O O O Hf O O Hf O O O O O Hf O O O O O Hf O O O O Hf O Hf Hf Hf Hf O O O O O Hf Zr Tb O O O O O Tb O Zr O O O O O O Tb O Zr O Tb Zr", "tags": "1111100100001101100111010101011000010011100001010010110000011100101110112221112112112111112221111212111212121111121222121121221211121111121112211111111111111111111111", "positions_angstrom": [[6.416, 7.027, 9.921], [7.139, 8.852, 16.196], [1.26, 6.266, 12.821], [4.431, 2.586, 10.135], [7.263, 0.512, 10.08], [4.228, 0.771, 6.295], [3.615, 0.023, 8.65], [10.166, 6.191, 10.428], [8.544, 1.323, 6.411], [1.654, 8.799, 6.915], [7.317, 7.693, 6.392], [6.32, 3.353, 6.447], [6.235, 6.581, 12.9], [7.135, 3.204, 10.456], [10.498, 6.438, 8.836], [6.671, 6.273, 11.358], [9.231, 4.854, 10.63], [3.289, 8.769, 6.746], [4.272, 9.977, 7.265], [6.737, 8.556, 10.259], [0.381, 0.378, 12.474], [9.347, 8.404, 15.293], [1.027, 1.058, 6.126], [5.819, 3.188, 9.462], [3.034, 5.487, 8.312], [5.457, 10.343, 11.763], [7.544, 6.204, 7.035], [9.522, 7.498, 11.08], [8.376, 9.32, 8.275], [5.003, 0.533, 13.131], [8.547, 3.52, 11.25], [3.107, 3.1, 7.421], [0.102, 6.146, 7.257], [7.594, 2.522, 5.862], [7.888, 10.376, 5.995], [9.687, 2.327, 11.022], [9.104, 5.886, 6.728], [1.35, 9.315, 8.457], [3.028, 3.378, 10.64], [9.796, 10.386, 10.124], [1.074, 5.933, 11.243], [2.081, 4.222, 7.956], [1.308, 1.248, 7.732], [0.946, 4.78, 6.949], [2.177, 1.953, 5.348], [2.469, 2.717, 11.99], [8.712, 1.345, 8.056], [6.889, 9.871, 11.192], [7.343, 9.203, 6.995], [6.665, 4.953, 6.455], [8.278, 3.657, 12.898], [1.139, 9.95, 5.868], [1.446, 0.259, 15.108], [4.122, 5.599, 9.496], [8.544, 0.18, 9.179], [5.803, 9.532, 7.387], [6.145, 2.661, 7.926], [0.892, 7.412, 6.607], [7.179, 6.339, 8.614], [5.537, 2.049, 13.321], [1.838, 3.562, 9.469], [0.098, 0.981, 10.989], [2.012, 0.276, 8.843], [4.918, 3.121, 5.61], [3.552, 4.926, 10.86], [10.025, 1.533, 5.766], [1.584, 0.89, 10.267], [7.862, 7.657, 15.277], [5.407, 4.701, 9.12], [3.613, 2.255, 6.121], [4.79, 7.056, 9.634], [7.994, 9.769, 12.336], [2.088, 9.599, 22.803], [9.094, 7.927, 23.933], [0.354, 5.491, 22.325], [0.373, 3.591, 21.202], [9.079, 2.634, 21.715], [7.258, 0.404, 19.532], [9.103, 4.501, 22.83], [4.876, 3.143, 17.347], [5.577, 7.625, 20.162], [7.344, 6.682, 24.061], [8.007, 0.693, 17.386], [7.342, 1.089, 21.512], [5.592, 1.535, 23.507], [0.8, 9.176, 20.144], [7.299, 6.297, 20.211], [5.629, 6.905, 18.223], [4.052, 9.166, 16.442], [5.539, 1.883, 19.681], [3.835, 0.2, 23.34], [7.336, 0.199, 23.352], [5.591, 7.936, 23.926], [3.399, 0.258, 13.21], [3.823, 3.559, 21.274], [9.211, 4.675, 18.201], [0.821, 4.839, 16.001], [3.846, 9.122, 24.643], [3.09, 4.197, 17.561], [9.094, 1.531, 23.523], [1.757, 1.377, 16.619], [1.792, 1.536, 13.47], [3.972, 0.515, 19.443], [3.854, 5.494, 22.323], [3.797, 8.908, 19.68], [2.093, 1.535, 23.505], [3.851, 6.374, 20.454], [2.083, 7.028, 22.126], [8.646, 2.817, 17.573], [3.896, 0.984, 21.486], [8.861, 7.613, 18.102], [6.971, 9.053, 20.384], [2.097, 2.577, 21.709], [5.604, 4.508, 22.82], [9.047, 9.941, 19.276], [0.333, 0.197, 23.35], [5.585, 7.027, 22.121], [3.844, 6.68, 24.064], [8.947, 1.967, 19.617], [0.34, 9.117, 24.652], [3.409, 6.647, 15.656], [7.554, 5.866, 18.057], [7.334, 9.12, 24.652], [2.084, 6.972, 18.25], [2.103, 4.505, 22.822], [0.344, 6.676, 24.07], [7.34, 3.629, 21.289], [7.359, 5.492, 22.323], [2.093, 1.489, 19.734], [6.708, 3.937, 17.953], [0.296, 2.835, 13.93], [5.593, 9.6, 22.791], [5.774, 10.366, 16.364], [3.626, 1.316, 17.567], [0.234, 0.63, 19.476], [2.797, 4.654, 15.345], [5.602, 2.624, 21.715], [2.09, 7.931, 23.932], [2.579, 2.593, 15.218], [0.473, 6.252, 20.314], [0.213, 1.088, 21.525], [9.097, 7.024, 22.125], [9.088, 9.595, 22.806], [2.082, 7.644, 20.169], [9.186, 9.406, 17.148], [9.726, 8.647, 12.803], [1.592, 7.84, 13.123], [0.5, 10.302, 17.578], [8.308, 3.371, 15.642], [5.914, 1.862, 16.15], [4.868, 4.122, 15.633], [0.98, 4.901, 18.154], [5.67, 10.227, 18.432], [9.799, 4.305, 14.431], [2.291, 5.256, 13.554], [10.262, 6.04, 13.511], [5.461, 10.118, 14.408], [6.122, 5.141, 13.621], [0.214, 2.43, 17.597], [4.932, 7.478, 13.1], [9.176, 7.997, 20.23], [7.495, 7.383, 13.725], [3.835, 7.433, 17.343], [7.689, 6.269, 16.094], [3.463, 8.561, 14.108], [6.481, 3.4, 14.38]]}, "structure_after_r2SCAN": {"cell_angstrom": [10.5, 10.5, 30.0], "elements": "Si O Si O O O O Si Si Si O Si Si O O O O O Si O O O Si Si O O Si O O Si Si O Si O O O O O Si O O Si O O O O O Si Si O O O O Si Si O O O O O O Si Si O O O O Si O Si O O O Hf Hf O Hf Hf O Hf Hf O O O O O O O O O Hf Hf Hf O O O O O O O Hf Hf Hf Hf O O O O Hf O O O Hf O O Hf O O O O O Hf O O O O O Hf O O O O Hf O Hf Hf Hf Hf O O O O O Hf Zr Tb O O O O O Tb O Zr O O O O O O Tb O Zr O Tb Zr", "tags": "1111100100001101100111010101011000010011100001010010110000011100101110112221112112112111112221111212111212121111121222121121221211121111121112211111111111111111111111", "positions_angstrom": [[6.386, 7.024, 9.877], [7.031, 8.659, 16.061], [1.126, 6.193, 12.773], [4.389, 2.6, 10.12], [7.259, 0.507, 10.07], [4.228, 0.771, 6.295], [3.615, 0.023, 8.65], [10.091, 6.167, 10.387], [8.544, 1.323, 6.411], [1.654, 8.799, 6.915], [7.317, 7.693, 6.392], [6.32, 3.353, 6.447], [6.077, 6.504, 12.785], [7.082, 3.164, 10.434], [10.498, 6.438, 8.836], [6.573, 6.2, 11.276], [9.145, 4.838, 10.56], [3.289, 8.769, 6.746], [4.272, 9.977, 7.265], [6.768, 8.524, 10.266], [0.331, 0.381, 12.426], [9.244, 8.25, 15.14], [1.027, 1.058, 6.126], [5.775, 3.189, 9.436], [3.034, 5.487, 8.312], [5.371, 10.297, 11.628], [7.544, 6.204, 7.035], [9.447, 7.466, 11.057], [8.376, 9.32, 8.275], [4.924, 0.479, 12.991], [8.488, 3.502, 11.186], [3.107, 3.1, 7.421], [0.102, 6.146, 7.257], [7.594, 2.522, 5.862], [7.888, 10.376, 5.995], [9.65, 2.329, 10.973], [9.104, 5.886, 6.728], [1.35, 9.315, 8.457], [3.007, 3.413, 10.616], [9.778, 10.35, 10.142], [0.987, 5.87, 11.201], [2.081, 4.222, 7.956], [1.308, 1.248, 7.732], [0.946, 4.78, 6.949], [2.177, 1.953, 5.348], [2.437, 2.746, 11.969], [8.712, 1.345, 8.056], [6.849, 9.861, 11.155], [7.343, 9.203, 6.995], [6.665, 4.953, 6.455], [8.206, 3.611, 12.836], [1.139, 9.95, 5.868], [1.43, 0.122, 14.983], [4.115, 5.623, 9.484], [8.544, 0.18, 9.179], [5.803, 9.532, 7.387], [6.145, 2.661, 7.926], [0.892, 7.412, 6.607], [7.179, 6.339, 8.614], [5.43, 2.001, 13.199], [1.812, 3.572, 9.466], [0.07, 0.996, 10.939], [2.012, 0.276, 8.843], [4.918, 3.121, 5.61], [3.538, 4.955, 10.853], [10.025, 1.533, 5.766], [1.563, 0.904, 10.258], [7.762, 7.496, 15.112], [5.394, 4.714, 9.117], [3.613, 2.255, 6.121], [4.767, 7.09, 9.582], [7.886, 9.822, 12.366], [1.929, 9.372, 22.627], [8.935, 7.7, 23.757], [0.196, 5.264, 22.149], [0.214, 3.374, 21.022], [8.919, 2.408, 21.544], [7.108, 0.191, 19.366], [8.944, 4.274, 22.655], [4.729, 3.003, 17.213], [5.445, 7.401, 19.99], [7.186, 6.455, 23.885], [7.838, 0.495, 17.212], [7.182, 0.867, 21.35], [5.433, 1.308, 23.332], [0.653, 8.986, 19.979], [7.146, 6.086, 20.046], [5.508, 6.745, 18.047], [3.967, 9.071, 16.281], [5.392, 1.681, 19.533], [3.676, -0.028, 23.164], [7.177, -0.028, 23.176], [5.432, 7.708, 23.751], [3.324, 0.208, 13.078], [3.665, 3.332, 21.112], [9.052, 4.496, 18.065], [0.716, 4.744, 15.908], [3.688, 8.894, 24.467], [2.943, 4.034, 17.467], [8.936, 1.304, 23.348], [1.63, 1.26, 16.477], [1.767, 1.518, 13.374], [3.835, 0.32, 19.261], [3.696, 5.267, 22.148], [3.658, 8.697, 19.503], [1.935, 1.308, 23.33], [3.703, 6.151, 20.285], [1.924, 6.801, 21.951], [8.478, 2.654, 17.432], [3.744, 0.748, 21.317], [8.744, 7.426, 17.93], [6.827, 8.841, 20.223], [1.935, 2.344, 21.526], [5.446, 4.281, 22.644], [8.902, 9.764, 19.108], [0.175, -0.03, 23.174], [5.426, 6.8, 21.945], [3.685, 6.453, 23.888], [8.778, 1.771, 19.47], [0.181, 8.89, 24.476], [3.307, 6.55, 15.544], [7.419, 5.689, 17.871], [7.175, 8.893, 24.476], [1.95, 6.828, 18.094], [1.945, 4.278, 22.646], [0.186, 6.449, 23.894], [7.18, 3.407, 21.129], [7.201, 5.264, 22.147], [1.935, 1.299, 19.598], [6.557, 3.791, 17.832], [0.211, 2.708, 13.949], [5.434, 9.373, 22.615], [5.723, 10.241, 16.199], [3.472, 1.173, 17.451], [0.072, 0.461, 19.291], [2.686, 4.577, 15.251], [5.445, 2.4, 21.548], [1.932, 7.704, 23.756], [2.514, 2.494, 15.142], [0.325, 6.055, 20.154], [0.048, 0.87, 21.363], [8.938, 6.797, 21.949], [8.929, 9.368, 22.63], [1.934, 7.457, 19.996], [9.066, 9.223, 16.978], [9.69, 8.724, 12.697], [1.442, 7.766, 13.092], [0.364, 10.144, 17.418], [8.176, 3.238, 15.534], [5.79, 1.743, 16.044], [4.759, 4.03, 15.542], [0.84, 4.728, 18.053], [5.528, 10.036, 18.278], [9.693, 4.202, 14.366], [2.172, 5.183, 13.487], [10.142, 5.913, 13.45], [5.398, 10.065, 14.265], [5.947, 5.055, 13.493], [0.037, 2.255, 17.472], [4.78, 7.407, 12.987], [9.045, 7.808, 20.059], [7.336, 7.292, 13.587], [3.714, 7.357, 17.207], [7.635, 6.078, 15.901], [3.322, 8.531, 13.992], [6.372, 3.345, 14.254]]}, "notes_on_the_results": {"known_limit": "Where our DFT code holds a lanthanide's 4f shell in the core, it uses pslibrary's PAW files with an added f projector. That projector was set by agreement with VASP, so a repeat in VASP isn't wholly independent. "}, "run_times": ["melt and quench of 2 cells with the learned potential PET-MAD, 64 runs (166 atoms): 2,493 to 5,575 s each on 4 vCPUs (AMD EPYC, Intel Xeon).", "r²SCAN relaxation in our DFT code, 127 runs (166 atoms): 112 to 939 s each on 16 vCPUs (AMD EPYC, Intel Xeon).", "HSE06 single point in our DFT code, 4 runs (166 atoms): 434 to 899 s each on 16 vCPUs (AMD EPYC, Intel Xeon)."]}